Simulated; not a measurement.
{"formula": "Ag3Zn2", "space_group": "C2/m", "property": "orbital make-up of the electronic states", "method": {"name": "r²SCAN, with Löwdin's projections of the states", "program": "our DFT code", "known_error": "In our tests on 61 crystals, our DFT code and VASP agreed within 0.05 eV on a centre and 1 point on a share nine times in ten, but another choice of orbitals often changes a share by 10 to 60% of itself, and typically moves a centre by 0.1 eV, or by 0.3 for an early metal's d and 0.7 for a metal's p."}, "notes": ["Our DFT code projects the states on free atoms' orbitals, made orthogonal by Löwdin's method, and our own script averages over energy, so counts and shares are approximate.", "A shell's centre is the mean energy of the middle 80% of its filled states, over all its element's atoms, and its marks are the means around their 10% and 90% points. Its count includes its share of the bonds, so a formally empty shell has one too.", "In our tests against measurement (in arXiv:1505.05245 and arXiv:2007.11150), r²SCAN put the d states of Zn and Cd 1.6 to 3.2 eV too high.", "Energies are from the Fermi level, and states are counted down to −12 eV, or −17 for Zn 3d. A shell may have gaps between its marks, so its centre is a mean and needn't be a level. Weight in a distant band can pull a mark far out, and the centre too.", "Densities of states are of both spins, and are converged to about 5%, except beside narrow peaks and in dips. Those at the Fermi level are averaged over about 0.1 eV, so beside a steep edge they take in its tail."], "caution": "Some of these results are doubtful; see the notes after them.", "values": {"filled_shells": {"Ag 4d": {"electrons_per_atom": 9.9, "centre_eV": -5.21, "lower_mark_eV": -6.6, "upper_mark_eV": -4.0}, "Zn 3d": {"electrons_per_atom": 10.0, "centre_eV": -7.77, "lower_mark_eV": -8.1, "upper_mark_eV": -7.0}}, "states_at_the_fermi_level_per_eV_per_atom": 0.24, "mean_states_per_eV_per_atom_in_ranges_from_the_fermi_level": {"−1.5 to 0 eV": 0.26, "−0.3 to 0 eV": 0.24, "0 to 0.3 eV": 0.24, "0 to 1.5 eV": 0.23}, "shares_at_the_fermi_level_percent": {"Ag 4d": 8, "Zn 3d": 1, "the rest": 91}, "states_at_the_fermi_level_per_eV_per_atom_of_its_element": {"Ag 4d": 0.032, "Zn 3d": 0.004}}, "structure": {"cell": {"a": 8.496, "b": 4.109, "c": 5.962, "beta": 130.07}, "sites": [["Ag", "2a", 0, 0, 0], ["Ag", "4i", 0.2072, 0, 0.6233], ["Zn", "4i", 0.4078, 0, 0.2127]], "relaxed_in": "r²SCAN", "starting_structure": "a calculated one from the Alexandria database"}, "ground_state": {"method": "r²SCAN", "program": "our DFT code", "energy_above_hull_meV_per_atom": 15, "magnetic_order": "none"}, "notes_on_the_results": {"notes": ["Within 1.5 eV of the Fermi level the density of states, per eV and atom and averaged over about 0.1 eV, is highest (0.28) at −1.10 eV. Within 1.5 eV of the Fermi level it is lowest (0.21) at the upper end of that range.", "The rest of the states lies in shells that aren't named, such as most elements' outer s, or in no orbital, as between the atoms. At the Fermi level it is so large that the named shells are a poor description. Most metals' empty p shells aren't projected on, so their neighbours' counts and shares take in part of that weight."]}, "run_times": {"this_property": ["Our DFT code, r²SCAN single point with density of states (5 atoms, 10×10×10 k-mesh, 19×19×19 k-mesh for the density of states): 41 s on 16 vCPUs (Intel Xeon)."]}}